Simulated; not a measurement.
{"formula": "SrIrO3", "space_group": "R-3c", "property": "orbital make-up of the electronic states", "method": {"name": "r²SCAN, with Löwdin's projections of the states", "program": "our DFT code", "known_error": "In our tests on 61 crystals, our DFT code and VASP agreed within 0.05 eV on a centre and 1 point on a share nine times in ten, but another choice of orbitals often changes a share by 10 to 60% of itself, and typically moves a centre by 0.1 eV, or by 0.3 for an early metal's d and 0.7 for a metal's p."}, "notes": ["Our DFT code projects the states on free atoms' orbitals, made orthogonal by Löwdin's method, and our own script averages over energy, so counts and shares are approximate.", "A shell's centre is the mean energy of the middle 80% of its filled states, over all its element's atoms, and its marks are the means around their 10% and 90% points. Its count includes its share of the bonds, so a formally empty shell has one too.", "What a shell has below the lowest energy that is counted, as in the 2s bands of N, O and F, is left out, so its count can be short.", "Energies are from the Fermi level, and states are counted down to −12 eV. A shell may have gaps between its marks, so its centre is a mean and needn't be a level. Weight in a distant band can pull a mark far out, and the centre too.", "Densities of states are of both spins, and are converged to about 5%, except beside narrow peaks and in dips. Those at the Fermi level are averaged over about 0.1 eV, so beside a steep edge they take in its tail.", "The rest of the states lies in shells that aren't named, such as most elements' outer s, or in no orbital, as between the atoms. Most metals' empty p shells aren't projected on, so their neighbours' counts and shares take in part of that weight.", "The empty d shell of Sr is projected on for the shares, and not for the counts.", "The d shell of Sr is wide enough to take in part of the neighbours' states, so its weight at the Fermi level can be too high.", "These states are calculated without spin–orbit coupling, which would split Ir 5d.", "The remaining notes are on the crystal's structure and ground state.", "Without a U, r²SCAN can turn an insulating oxide or halide with moments into a metal.", "The magnetic orders were compared without spin–orbit coupling, which is strong on Ir, and can change which is lowest.", "r²SCAN can give a metal moments that are too large, or that the real one lacks, and can choose the wrong order."], "values": {"filled_shells": {"Ir 5d": {"electrons_per_atom": 6.7, "centre_eV": -3.77, "lower_mark_eV": -7.4, "upper_mark_eV": -0.4}, "O 2p": {"electrons_per_atom": 5.0, "centre_eV": -4.27, "lower_mark_eV": -7.2, "upper_mark_eV": -1.4}}, "states_at_the_fermi_level_per_eV_per_atom": 0.37, "mean_states_per_eV_per_atom_in_ranges_from_the_fermi_level": {"−1.5 to 0 eV": 0.56, "−0.3 to 0 eV": 0.55, "0 to 0.3 eV": 0.33, "0 to 1.5 eV": 0.18}, "shares_at_the_fermi_level_percent": {"Ir 5d": 59, "O 2p": 36, "Sr 4d": 2, "the rest": 3}, "states_at_the_fermi_level_per_eV_per_atom_of_its_element": {"Sr 4d": 0.039, "Ir 5d": 1.09, "O 2p": 0.22}}, "structure": {"cell": {"a": 5.671, "c": 13.229}, "sites": [["Sr", "6a", 0, 0, 0.25], ["Ir", "6b", 0, 0, 0], ["O", "18e", 0.4273, 0, 0.25]], "relaxed_in": "r²SCAN", "starting_structure": "a calculated one from the Alexandria database"}, "ground_state": {"method": "r²SCAN", "program": "our DFT code", "energy_above_hull_meV_per_atom": 57, "magnetic_order": "ferromagnetic"}, "notes_on_the_results": {"notes": ["Within 1.5 eV of the Fermi level the density of states, per eV and atom and averaged over about 0.1 eV, is highest (0.90) at −0.35 eV. It stays above half of that from −1.13 to −0.08 eV. Within 1.5 eV of the Fermi level it is lowest (0.008) at +0.95 eV.", "The remaining notes are on the crystal's structure and ground state.", "The crystal's relaxation began in space group I4/mcm with 10 atoms in the primitive cell, and didn't keep that symmetry.", "The crystal lies 57 meV per atom above another structure of this formula, one built by analogy with a form of CaIrO₃, in space group Cmcm.", "Another structure of this formula, one from the Materials Project in space group C2/c, lies 21 meV per atom below the crystal.", "Spin–orbit coupling takes the ground state's largest spin moment from 0.47 to 0.24 μB."]}, "run_times": {"this_property": ["Our DFT code, r²SCAN single point with density of states, 2 runs (20 atoms, 8×8×8 k-mesh, 14×14×14 k-mesh for the density of states, spin-polarised): 3.4 to 11 min each on 16 vCPUs.", "Of these, the runs added for the analysis of the shells (methods run: r²SCAN) used 54 vCPU-minutes.", "Of these, the runs added for the analysis of the Fermi level (methods run: r²SCAN) used 3.0 vCPU-hours.", "A calculation may also rest on runs that weren't added for it."]}}